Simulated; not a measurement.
{"formula": "HfTiMoO6", "space_group": "P4_2nm", "property": "Bader charges", "method": {"name": "r²SCAN+U (U = 1.4 eV on Ti and 2.7 eV on Mo), with Bader's analysis of the density", "program": "our DFT code", "known_error": "In our tests on over 100 crystals, our DFT code's and VASP's mean charges of an element differed by 0.01 e in the median, and by about 0.3 e at most, in perchlorates, where our DFT code's match a calculation with all the electrons."}, "notes": ["A Bader charge is not an oxidation state: in a salt it's usually smaller, and in an alloy it also counts how the atoms share the space.", "Our own script averages the atoms' charges, and gives any maximum of the density on a bond between two like atoms of a non-metal or metalloid to those atoms.", "The values leave out spin–orbit coupling.", "The remaining notes are on the crystal's structure and ground state.", "The gap in r²SCAN+U may be too narrow, but a U on Mo or W can also open a gap in a crystal that is really a metal.", "r²SCAN+U can choose the wrong magnetic order, or give one to a crystal that really has none."], "values": {"mean_charges_e": {"Hf": 2.74, "Ti": 2.43, "Mo": 2.41, "O": -1.26}, "mean_basin_volumes_Å3": {"Hf": 9.9, "Ti": 6.9, "Mo": 10.6, "O": 12.7}}, "structure": {"cell": {"a": 4.709, "c": 9.355}, "sites": [["Hf", "2a", 0, 0, 0], ["Ti", "2a", 0, 0, 0.3373], ["Mo", "2a", 0, 0, 0.6691], ["O", "4c", 0.1905, 0.1905, 0.4957], ["O", "4c", 0.1978, 0.1978, 0.1741], ["O", "4c", 0.2056, 0.2056, 0.8325]], "relaxed_in": "r²SCAN+U (U = 1.4 eV on Ti and 2.7 eV on Mo)", "starting_structure": "a calculated one from the Alexandria database"}, "ground_state": {"method": "r²SCAN+U", "program": "our DFT code", "energy_above_hull_meV_per_atom": 57, "magnetic_order": "antiferromagnetic"}, "run_times": {"this_property": ["Our DFT code, r²SCAN+U single point with Bader charges (36 atoms, 96 k-points, spin-polarised): 3.6 min on 16 vCPUs (AMD EPYC)."]}}